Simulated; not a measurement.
{"formula": "CaCo2B2", "space_group": "I4/mmm", "property": "orbital make-up of the electronic states", "method": {"name": "r²SCAN, with Löwdin's projections of the states", "program": "our DFT code", "known_error": "In our tests on 61 crystals, our DFT code and VASP agreed within 0.05 eV on a centre and 1 point on a share nine times in ten, but another choice of orbitals often changes a share by 10 to 60% of itself, and typically moves a centre by 0.1 eV, or by 0.3 for an early metal's d and 0.7 for a metal's p."}, "notes": ["Our DFT code projects the states on free atoms' orbitals, made orthogonal by Löwdin's method, and our own script averages over energy, so counts and shares are approximate.", "A shell's centre is the mean energy of the middle 80% of its filled states, over all its element's atoms, and its marks are the means around their 10% and 90% points. Its count includes its share of the bonds, so a formally empty shell has one too.", "Energies are from the Fermi level, and states are counted down to −12 eV, or −17 for B 2p. A shell may have gaps between its marks, so its centre is a mean and needn't be a level. Weight in a distant band can pull a mark far out, and the centre too.", "Densities of states are of both spins, and are converged to about 5%, except beside narrow peaks and in dips. Those at the Fermi level are averaged over about 0.1 eV, so beside a steep edge they take in its tail.", "The rest of the states lies in shells that aren't named, such as most elements' outer s, or in no orbital, as between the atoms. Most metals' empty p shells aren't projected on, so their neighbours' counts and shares take in part of that weight.", "The empty d shell of Ca is projected on for the shares, and not for the counts.", "The d shell of Ca is wide enough to take in part of the neighbours' states, so its weight at the Fermi level can be too high."], "structure": {"cell": {"a": 3.561, "c": 9.757}, "sites": [["Ca", "2a", 0, 0, 0], ["Co", "4d", 0, 0.5, 0.25], ["B", "4e", 0, 0, 0.3308]], "relaxed_in": "r²SCAN", "starting_structure": "a calculated one from the Open Quantum Materials Database"}, "values": {"filled_shells": {"Co 3d": {"electrons_per_atom": 7.9, "centre_eV": -2.4, "lower_mark_eV": -4.7, "upper_mark_eV": -0.8}, "B 2p": {"electrons_per_atom": 2.7, "centre_eV": -3.47, "lower_mark_eV": -5.6, "upper_mark_eV": -1.6}}, "states_at_the_fermi_level_per_eV_per_atom": 0.16, "mean_states_per_eV_per_atom_in_ranges_from_the_fermi_level": {"−1.5 to 0 eV": 0.76, "−0.3 to 0 eV": 0.22, "0 to 0.3 eV": 0.26, "0 to 1.5 eV": 0.44}, "shares_at_the_fermi_level_percent": {"Co 3d": 51, "B 2p": 27, "Ca 3d": 16, "the rest": 7}, "states_at_the_fermi_level_per_eV_per_atom_of_its_element": {"Ca 3d": 0.12, "Co 3d": 0.2, "B 2p": 0.11}}, "ground_state": {"method": "r²SCAN", "program": "our DFT code", "energy_above_hull_meV_per_atom": 0, "magnetic_order": "none"}, "notes_on_the_results": {"notes": ["Within 1.5 eV of the Fermi level the density of states, per eV and atom and averaged over about 0.1 eV, is highest (1.28) at −1.45 eV. It stays above half of that from −2.03 to −0.53 eV, which reaches beyond those 1.5 eV. Within 1.5 eV of the Fermi level it is lowest (0.15) at −0.05 eV."]}, "run_times": {"this_property": ["Our DFT code, r²SCAN single point with density of states, 2 runs (5 atoms, 11×11×11 k-mesh, 20×20×20 k-mesh for the density of states): 31 to 42 s each on 4 vCPUs (AMD EPYC).", "Of these, the runs added for the analysis of the shells (methods run: r²SCAN) used 2.1 vCPU-minutes.", "Of these, the runs added for the analysis of the Fermi level (methods run: r²SCAN) used 2.8 vCPU-minutes.", "A calculation may also rest on runs that weren't added for it."]}}